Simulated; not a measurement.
{"formula": "Ca4SbNSe", "space_group": "Cmcm", "property": "Bader charges", "method": {"name": "r²SCAN+rVV10, with Bader's analysis of the density", "program": "our DFT code", "known_error": "In our tests on over 100 crystals, our DFT code's and VASP's mean charges of an element differed by 0.01 e in the median, and by about 0.3 e at most, in perchlorates, where our DFT code's match a calculation with all the electrons."}, "notes": ["Sites are numbered by element in the order of the structure's list, and are given only where an element's atoms differ by 0.05 e or more.", "A Bader charge is not an oxidation state: in a salt it's usually smaller, and in an alloy it also counts how the atoms share the space.", "Our own script averages the atoms' charges, and gives any maximum of the density on a bond between two like atoms of a non-metal or metalloid to those atoms.", "The values leave out spin–orbit coupling.", "The remaining notes are on the crystal's structure and ground state.", "Without spin–orbit coupling, a narrow gap in r²SCAN+rVV10 of a compound of Sb, Te, Hg or Tl can be too wide as well as too narrow."], "structure": {"cell": {"a": 6.639, "b": 15.485, "c": 6.658}, "sites": [["Ca", "4c", 0, 0.0892, 0.25], ["Ca", "4c", 0, 0.4074, 0.25], ["Ca", "8d", 0.25, 0.25, 0], ["Sb", "4c", 0, 0.6064, 0.25], ["N", "4c", 0, 0.2472, 0.25], ["Se", "4c", 0, 0.8887, 0.25]], "relaxed_in": "r²SCAN+rVV10", "starting_structure": "a calculated one from the Alexandria database"}, "values": {"mean_charges_e": {"Ca": 1.42, "Sb": -2.06, "N": -2.02, "Se": -1.58}, "charges_of_unlike_sites_e": {"Ca1": 1.46, "Ca2": 1.44, "Ca3": 1.39}, "mean_basin_volumes_Å3": {"Ca": 14.3, "Sb": 52.5, "N": 18.5, "Se": 43.0}}, "ground_state": {"method": "r²SCAN+rVV10", "program": "our DFT code", "energy_above_hull_meV_per_atom": 83, "magnetic_order": "none"}, "run_times": {"this_property": ["Our DFT code, r²SCAN+rVV10 single point with Bader charges (14 atoms, 120 k-points): 33 s on 4 vCPUs (AMD EPYC)."]}}